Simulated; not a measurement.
{"formula": "C6H4Cl3CsN2O3", "space_group": "P2_1/m", "property": "surface energy and band edges", "of": {"face": "(1 1 0)", "termination": "half a plane of H, with 2 H at 0.32 Å, N at 0.69 Å, O at 0.94 Å, half a plane of H at 1.12 Å and OCl at 1.41 Å beneath it as cut"}, "method": {"name": "r²SCAN+rVV10 on a slab, with HSE06 for the band edges that are marked so", "program": "dft", "known_error": "In our tests on ten faces, ionisation energies were on average 0.4 eV off in HSE06 and 0.8 in r²SCAN, and up to 1.1 and 1.7 too low (MgO), and seven faces' affinities 0.3 and 0.4 eV off on average, and up to 0.9 and 1.2; the surface energy is untested."}, "notes": ["The cut isn't flat, but goes round some atoms.", "The slab is bare and stoichiometric. A learned potential (PET-OMat) chose its cut and starting positions, from which r²SCAN+rVV10 relaxed it, with its middle held. A reconstruction may have been missed.", "The remaining notes are on the crystal's structure and ground state.", "The gap in r²SCAN+rVV10 is typically 20 to 30% too narrow, by our tests."], "values": {"surface_energy_J_per_m2": 0.2, "ionisation_energy_eV": 5.29, "electron_affinity_eV": 1.62, "ionisation_energy_hse06_eV": 5.73, "electron_affinity_hse06_eV": 1.28, "gap_at_face_eV": 3.67, "tensile_surface_stress_averaged_over_directions_N_per_m": 0.1, "outer_atoms_move_out_from_slab_middle_A": {"H": -0.08}}, "structure": {"cell": {"a": 7.035, "b": 6.582, "c": 11.632, "beta": 102.79}, "sites": [["Cs", "2e", 0.2187, 0.25, 0.1242], ["C", "2e", 0.1309, 0.25, 0.8295], ["C", "2e", 0.2061, 0.25, 0.5296], ["C", "2e", 0.2324, 0.25, 0.7279], ["C", "2e", 0.4066, 0.25, 0.5409], ["C", "2e", 0.4327, 0.25, 0.7486], ["C", "2e", 0.5293, 0.25, 0.6549], ["O", "2e", 0.6716, 0.25, 0.1727], ["O", "4f", 0.0914, 0.0799, 0.8674], ["N", "2e", 0.1189, 0.25, 0.6193], ["N", "2e", 0.7237, 0.25, 0.6745], ["H", "2e", 0.801, 0.25, 0.6107], ["H", "2e", 0.8007, 0.25, 0.7585], ["H", "4f", 0.2481, 0.6326, 0.8364], ["Cl", "2e", 0.0499, 0.25, 0.3919], ["Cl", "2e", 0.5156, 0.25, 0.422], ["Cl", "2e", 0.5674, 0.25, 0.8937]], "relaxed_in": "r²SCAN+rVV10", "starting_structure": "a measured one from the Crystallography Open Database", "slab": {"atoms": 190, "thickness_A": 23.7, "surface_cell": {"a": 9.63, "b": 11.63, "gamma": 99.3}}}, "ground_state": {"method": "r²SCAN+rVV10", "program": "dft", "energy_above_hull_meV_per_atom": 229, "magnetic_order": "none"}, "notes_on_the_results": {"notes": ["The cut breaks 1.8 Cs–Cl (3.64 Å) and 1.8 Cs–O (3.09 Å) bonds per nm², besides 1.8 H···N (2.22 Å) and 1.8 H···O (1.87 Å) hydrogen bonds, for the two new faces together."]}, "run_times": {"this_property": ["The learned potential PET-OMat, first guess at the structure, which DFT may not use (38 atoms): 18 s on 4 vCPUs (AMD EPYC).", "The learned potential PET-OMat, screening and relaxations of candidate slabs, 4 runs: from 5.8 min (at most 128 atoms, 1 face) to 28 min (at most 128 atoms, 12 faces) on 16 vCPUs (AMD EPYC), summing to 54 min.", "r²SCAN+rVV10 relaxation in a fixed cell, 6 runs (cell with vacuum): from 24 s (38 atoms, 9 k-points, 9 steps) to 2.6 min (190 atoms, 4 k-points, 9 steps) on 16 vCPUs (AMD EPYC), summing to 8.0 min.", "r²SCAN+rVV10 single point, 11 runs: from 9 s (38 atoms, 24 k-points) to 77 s (190 atoms, 6 k-points, cell with vacuum) on 16 vCPUs (AMD EPYC), summing to 4.6 min.", "r²SCAN+rVV10 single point (38 atoms, 4 k-points, cell with vacuum): 22 s on 4 vCPUs (AMD EPYC).", "r²SCAN+rVV10 single point with band energies, 4 runs: from 7 s (38 atoms, 18 k-points, bands at 1 k-point) to 2.7 min (190 atoms, 6 k-points, bands at 14 k-points, cell with vacuum) on 16 vCPUs (AMD EPYC), summing to 4.5 min.", "r²SCAN+rVV10 single point with band energies (38 atoms, 12 k-points, bands at 1 k-point): 16 s on 4 vCPUs (AMD EPYC).", "HSE06 single point with band energies (38 atoms, 12 k-points, bands at 2 k-points): 23 s on 16 vCPUs (AMD EPYC).", "HSE06 single point, 3 runs (4 k-points, cell with vacuum): from 27 s (38 atoms) to 3.2 min (114 atoms) on 16 vCPUs (AMD EPYC), summing to 5.0 min.", "Together these used 20 vCPU-hours.", "These runs were for 3 cuts of its faces together."]}}